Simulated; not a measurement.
{"formula": "Sr3AuGa", "space_group": "C2/m", "property": "electric field gradients and quadrupole couplings", "method": {"name": "r²SCAN", "program": "dft", "known_error": "These runs use the DFT code's usual PAW data, as the ground state did."}, "notes": ["The gradients are for atoms at rest. Vzz is the tensor's principal value of largest size. A coupling is the size of eQVzz/h, for the isotope's tabulated quadrupole moment Q (Stone, IAEA, INDC(NDS)-0833, 2021). A site's number counts its element's sites in the structure's order.", "Spin–orbit coupling is left out, which can move the gradients at and beside Au. In our tests it moved some heavy elements' by next to nothing, and Bi's in Bi₂Se₃ by over half.", "The gradients are those of the magnetic state, whose order, uneven filling of the orbitals or slight distortion can give a site a gradient or an asymmetry that the structure's symmetry forbids. Where it makes a site's atoms differ, the largest is given. An NQR line leaves out the hyperfine field of that order, which would split it."], "caution": "Some of these results are doubtful; see the notes after them.", "values": {"sites": {"Sr1": {"Vzz_1e21_V_per_m2": -2.65, "asymmetry": 0.48, "isotope": "87Sr", "quadrupole_coupling_size_MHz": 19.6, "highest_NQR_line_MHz": 3.2}, "Sr2": {"Vzz_1e21_V_per_m2": 5.36, "asymmetry": 0.66, "isotope": "87Sr", "quadrupole_coupling_size_MHz": 39.6, "highest_NQR_line_MHz": 6.35}, "Sr3": {"Vzz_1e21_V_per_m2": 5.5, "asymmetry": 0.9, "isotope": "87Sr", "quadrupole_coupling_size_MHz": 40.6, "highest_NQR_line_MHz": 6.3}, "Au": {"Vzz_1e21_V_per_m2": -8.84, "asymmetry": 0.81, "Vzz_axis": "at 72° to its shortest bond (to Sr)", "isotope": "197Au", "quadrupole_coupling_size_MHz": 117, "highest_NQR_line_MHz": 64.5}, "Ga": {"Vzz_1e21_V_per_m2": 6.83, "asymmetry": 0.77, "isotope": "69Ga", "quadrupole_coupling_size_MHz": 28.2, "highest_NQR_line_MHz": 15.5}}}, "structure": {"cell": {"a": 22.516, "b": 4.303, "c": 7.516, "beta": 99.71}, "sites": [["Sr", "4i", 0.0111, 0, 0.2415], ["Sr", "4i", 0.1796, 0, 0.1309], ["Sr", "4i", 0.3614, 0, 0.3599], ["Au", "4i", 0.4282, 0, 0.0009], ["Ga", "4i", 0.2415, 0, 0.5815]], "relaxed_in": "r²SCAN", "starting_structure": "a calculated one from the Alexandria database"}, "ground_state": {"method": "r²SCAN", "program": "dft", "energy_above_hull_meV_per_atom": 66, "magnetic_order": "ferromagnetic", "kind_of_order_is_decided_in_this_method": false}, "notes_on_the_results": {"notes": ["By Löwdin's projections in the DFT code, Au's d orbitals hold 9.70 electrons, and dxy + dx²−y² − (dxz + dyz)/2 − dz² is 0.00, with z along the axis of Vzz. These counts move charge from anions to cations, so they compare only between sites with like neighbours, and to about 0.03 electron. A positive imbalance makes Vzz more positive, but uneven p orbitals, which aren't counted, often outweigh it.", "The gradient at Au is less sure than the known error says. Those of linear gold(I) were 11 to 38% too small, and those of square-planar gold(III) up to 1.9 mm/s off, most of all where the measured one is near zero.", "At Sr1, Sr2, Sr3 and Ga, a coarser mesh of k-points may change the gradient by up to a quarter, or by 0.04 × 10²¹ V/m² where it is small.", "Where the asymmetry is near 1, Vzz's sign and axis say little.", "The remaining notes are on the crystal's structure and ground state.", "The magnetic order is undecided, since no order with opposed spins was tried. DFT often gives a metal weak moments that the real one lacks, so this one's may not be real."]}, "run_times": {"this_property": ["r²SCAN single point with electric field gradients (10 atoms, 1,200 k-points, spin-polarised): 3.7 min on 16 vCPUs (Intel Xeon).", "r²SCAN single point with electric field gradients on a coarser k-mesh as a check (10 atoms, 560 k-points, spin-polarised): 3.2 min on 16 vCPUs (Intel Xeon).", "r²SCAN single point (10 atoms, 288 k-points, spin-polarised): 8.2 min on 16 vCPUs (AMD EPYC).", "Together these used 4.0 vCPU-hours."]}}